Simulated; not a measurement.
{"film": "amorphous In–Zn oxide (In:Zn = 1:5)", "defect": "one Cl in place of an O", "series": "Cl atoms in place of O in amorphous In–Zn oxide (In:Zn = 1:5), from site to site", "method": "Plane-wave PAW DFT in our DFT code, at the one k-point (¼, ¼, ¼) and at the film's own fixed lattice. r²SCAN found the structures, with the middle of a smooth cutoff at 330 eV in the searches and then at 540 eV. HSE06, DD-PBE0 and HISS are single points at those structures, at 510 eV. DD-PBE0 has 1/ε∞ = 0.253 of exact exchange, by the film's calculated ε∞, and HISS is a double range-separated hybrid. An even number of electrons was relaxed without spin, and then tested for a lower magnetic state in r²SCAN, but not in the hybrids. \"HSE06, relaxed\" is no single point, but has each structure converged again in HSE06. At each charge DFT relaxed starting structures about the site. Where a first round of those gave a form of the wanted sort, with an even number of electrons, a learned potential proposed more. The lowest form of that sort was taken, which needn't be the lowest in the cell. Where hops were searched, it then settled, step by step, into any lower minimum that it reaches with its charge kept, either over less than 0.2 eV or, if that minimum is no hop away, by a way no higher than its lowest hop. The film wasn't annealed about it. At +1 it's the ion Cl⁻ at the chosen O's site, or within 2.5 Å of it. At −1, r²SCAN searched for a form that traps two further electrons on metals, of which one lies within 4.2 Å of that site or of the ion. Where there is none, or the level (+1/−1) lies over the conduction edge, it's a shallow donor as far as this search shows, and any such trap is at most metastable. Its starts had the ion at or beside its site, so that form and level are for an ion that has had no time to diffuse away. Parting into a neutral vacancy and a distant ion is often lower, and is estimated apart, where both were calculated. That adds the vacancy's formation energy to that of the added ion that is its cell's lowest in r²SCAN, with no interaction or barrier. Charge 0 wasn't searched, since all three traps of one electron that we tested gave it to the band in a larger cell. A formation energy has the Fermi level at the same method's conduction edge, counts Cl from ½Cl₂ and O from ½O₂ at rest, and has Kumagai and Oba's correction for a charge's images. A level (q/q′) is the Fermi level at which those charges' lowest forms tie. Unless they say otherwise, levels are counted from the same method's conduction edge in the perfect cell, with its atoms at rest, so a positive one is in the band. The valence edge is that cell's highest filled level, and a level under it means that the holes would rather be in the band. Two charges' forms may lie at different places, and what is calculated from both then includes the energy of that move. The edges are from a 2×2×2 mesh through Γ. Electrons that spread over more than a quarter of the atoms are the band's, and give no value. Atoms' charges and spins, lengths and harmonic wavenumbers are r²SCAN's, the last with all but the defect's own atoms held. A free energy adds the ideal gases, those atoms' modes and an O₂'s spin states, less the chosen O's three modes for each O of the film that those atoms include or replace, and no other change in the film's vibrations or edges. To see whether the glass itself had relaxed, each of r²SCAN's forms was undone and relaxed, which can miss a gain. A form one hop away wasn't, and may include one. It's the end of a hop that was recorded, and others may end lower. In, Ga and Zn count as bonded to O, F or N within 2.65, 2.35 and 2.5 Å, and to Cl within 0.35 more. Two anions are bonded within 2.1 Å, or 2.3 with Cl. A metal's count of O leaves out an added O₂. Its bond to O is broken or made if it passes that length by 0.15 Å on both sides. Coordinates are in Å from the middle of the defect's anions, or from the O that has most of a lone hole, as are a form's distances to the chosen site and to other forms. The film's change leaves out any atom that is added or taken out, with its bonds.", "film's_making": "The film is modelled by 6 cubic, periodic and stoichiometric cells of 150 atoms, with no surface and no hydrogen of their own. A learned potential cooled each from a melt, at 30 K/ps from 1,900 to 700 K, at no pressure. Most compositions were cooled more slowly, but those like this one then tend to crystallise. 2 more of this film's cells were dropped for beginning to crystallise. r²SCAN relaxed the cells to zero pressure, though a cube keeps a shear stress of about 1 GPa, and aged them: it put a vacancy (neutral, and +2) or a proton at each O, or a hydride beside each metal atom, relaxed, undid that and relaxed again, and kept any form that was over 0.04 eV lower with no O–O or metal–metal bond. A wider search can still find lower ones. A sputtered or ALD film isn't made so, and its structure may differ.", "known_errors": "At 30 sites of ten such defects in three compositions, r²SCAN's search was repeated with up to twice the starts and other random shakes. Of their 55 forms, 51 kept their energy within 0.05 eV. The other four differed by 0.3 to 0.5 eV (20 to 35% of r²SCAN's mean gap), two each way, so a search can miss a lower form. The two that fell were among the five traps beside F or Cl, so the level (+1/−1) may well be too high, there by 0.15 eV. In cells four times as large, relaxed again in r²SCAN at the lower cutoff and with no new search, 55 formation energies moved by 0.13 eV, and 39 levels by 0.12 (root mean squares; both about 9% of that gap). Those of charged added O, of two holes and of two trapped electrons moved by up to 0.5. At the same structures, 16 r²SCAN levels differed in VASP by 0.04 eV, and 47 formation energies by 0.08 (root mean squares; 3 and 6% of that gap). At 15 sites this defect's formation energy at +1 was higher there, by 0.13 eV (9%) on average, for a reason that we haven't traced. From each method's conduction edge, 27 two-electron levels of added O, and of N, F or Cl in an O's place, lay on average 0.60 eV higher in r²SCAN than in the RPA with G₀W₀'s edge, and 0.42 higher in HSE06 (20 and 14% of G₀W₀'s gap). DD-PBE0's and HISS's differed from the RPA's by 2 and 4% of it (root mean squares).", "lab_check": "No energy or level of this defect in an amorphous film was compared with a measurement, so those and their trends with composition are unchecked. In crystals, the enthalpies of making ZnCl₂, GaCl₃ and InCl₃ from their metals' oxides and Cl₂, with O₂ given off, were compared with measured ones, at 298 K and with r²SCAN's harmonic modes. HSE06's were 0.06 eV off for each Cl (a root mean square; 25% of these small enthalpies), within our bar of 0.2 eV, r²SCAN's 28%, DD-PBE0's 24% and HISS's 9%. HSE06's changes between metals were off by 12% of the measured changes, within our bar of 50%. None has dispersion, which would lower these open crystals, so errors may cancel there. HSE06's gap of amorphous InGaZnO₄ is 21% under measured ones, and DD-PBE0's and HISS's are 8 to 9% over.", "cell": {"atoms": "In12 Zn60 O78", "side_Å": 12.31, "film's_density_g/cm³": 5.92}, "site": "cell 1, site 141 (In3), an O that was chosen at random, apart from its cell's others, though its defect then led to a lower form of the cell", "that_O_in_the_perfect_film": {"its_metals_(and_how_many_O_each_has)": "In at 2.04 Å (5 O), In at 2.08 Å (6 O), In at 2.13 Å (5 O)", "Bader_charge_e": -1.28, "electron's_potential_energy_over_the_mean_at_O_eV": 0.12, "atoms_within_3.5_Å_of_it_xyz": "O 0.00 0.00 0.00; In -1.90 -0.23 0.69; In 0.52 -0.37 -1.98; In 1.39 1.01 1.26; O 1.61 -0.70 2.38; O 2.27 1.93 -0.31; O -1.42 0.05 -2.75; O -1.29 0.51 2.78; O -2.43 -1.93 -0.81; O -3.25 0.80 -0.48; O 0.95 1.66 -2.81; O 2.67 -0.66 -2.08; O 0.63 -2.56 -2.27"}, "cell's_gap_eV": {"r²SCAN": 0.87, "HSE06": 2.01, "DD-PBE0": 2.73, "HISS": 2.89, "HSE06, relaxed": 2.05}, "calculated_static_permittivity_in_the_correction": 12.1, "charges": [{"charge": "+1", "starting_structures": "26", "it_is": "a chloride ion", "its_anions": [{"atom": "Cl", "its_metals_(and_how_many_O_each_has)": "In at 2.58 Å (4 O), In at 2.64 Å (4 O), In at 2.73 Å (5 O)", "Bader_charge_e": -0.66}], "from_the_chosen_site_Å": 0.42, "film's_change": {"furthest_move": "In by 1.14 Å", "move_over_0.5_Å": "2 In, 1 Zn and 1 O", "bonds_broken": "1 In–O and 2 Zn–O", "bonds_made": "1 In–O and 1 Zn–O"}, "atoms_within_3.5_Å_xyz": "Cl 0.00 0.00 0.00; In -2.11 1.04 1.06; In 1.87 1.38 1.27; In 0.95 -0.16 -2.56; O 1.93 -0.33 2.35; O -2.30 -1.80 -1.19; O -1.13 0.31 -2.94; O -1.12 0.99 2.92; O 2.51 2.14 -0.45; O -3.07 1.22 -0.73", "its_own_atoms'_wavenumbers_cm⁻¹": [220, 209, 111], "formation_energy_eV": {"r²SCAN": 0.7, "HSE06": 1.01, "DD-PBE0": 1.31, "HISS": 1.3, "HSE06, relaxed": 1.01}, "of_which_the_images'_correction_in_r²SCAN_eV": 0.1, "to_add_for_a_free_energy_eV": {"against": "1 bar of Cl₂ and 0.2 bar of O₂"}}, {"charge": "−1", "starting_structures": "42, of which 23 shared their charge with a band, or had no bond to hold it", "it_is": "a chloride ion, with two electrons trapped near it", "its_anions": [{"atom": "Cl", "its_metals_(and_how_many_O_each_has)": "Zn at 2.48 Å (4 O), Zn at 2.54 Å (4 O), Zn at 2.77 Å (4 O), In at 3.00 Å (3 O)", "Bader_charge_e": -0.71}], "trapped_electrons": {"of_the_highest_filled_level": "In with 3 O has 17% (and gains 0.61 e), In with 4 O has 15% (and gains 0.52 e)", "closest_of_those_metals": "In–In at 2.71 Å, against 3.57 in the perfect film"}, "from_the_chosen_site_Å": 1.97, "film's_change": {"furthest_move": "Zn by 1.29 Å", "move_over_0.5_Å": "2 Zn, 3 In and 7 O", "bonds_broken": "3 In–O and 4 Zn–O", "bonds_made": "3 In–O and 4 Zn–O"}, "atoms_within_3.5_Å_xyz": "Cl 0.00 0.00 0.00; Zn -1.66 -0.90 1.61; Zn 0.98 -2.30 0.43; Zn -0.64 -1.31 -2.36; In 0.89 2.85 0.25; O -2.26 -0.36 -1.95; O -0.10 -2.17 2.10; O 2.04 1.64 1.55; O 2.72 -1.49 -0.05; O 0.12 -2.86 -1.27; In -1.80 2.57 0.38; O -2.73 0.91 1.34; Zn 3.14 0.19 0.95; O 1.16 -0.73 -3.04; Zn 0.72 1.48 2.93; O -2.51 -2.28 0.47", "its_own_atoms'_wavenumbers_cm⁻¹": [199, 178, 150], "trapped_electrons'_Kohn–Sham_level_from_the_conduction_edge_eV": {"r²SCAN": -0.22, "HSE06": -0.9, "DD-PBE0": -1.58, "HISS": -1.46, "HSE06, relaxed": -0.94}, "formation_energy_eV": {"r²SCAN": 2.09, "HSE06": 1.93, "DD-PBE0": 1.61, "HISS": 1.76, "HSE06, relaxed": 1.91}, "of_which_the_images'_correction_in_r²SCAN_eV": 0.1, "to_add_for_a_free_energy_eV": {"against": "1 bar of Cl₂ and 0.2 bar of O₂"}}], "between_the_charges'_forms_in_r²SCAN_Å": {"+1 and −1": 1.6}, "levels_from_the_conduction_edge_eV": {"(+1/−1)": {"r²SCAN": 0.7, "HSE06": 0.46, "DD-PBE0": 0.15, "HISS": 0.23, "HSE06, relaxed": 0.45}}, "stablest_of_these_charges_at_the_conduction_edge,_before_any_hop": {"r²SCAN": "+1", "HSE06": "+1", "DD-PBE0": "+1", "HISS": "+1", "HSE06, relaxed": "+1"}, "those_methods_agree_on_it": true, "notes": ["Adding this defect and undoing it lowered the cell by 1.40 eV in r²SCAN, so the search began again from the lower cell, in which the chosen O may have moved, and all values are counted from that.", "At charge −1 the ion lies 2.0 Å from its site, so that form may be better seen as an added ion near a neutral vacancy.", "At charge −1, in r²SCAN, the highest filled level lies over the conduction edge or within 0.3 eV of it, so in a larger cell the band may take its electrons.", "In r²SCAN, HSE06, DD-PBE0, HISS and relaxed HSE06 it's a shallow donor here, unless the ion can leave its site behind, and this form at −1 is at most metastable."], "note_on_the_runs": "A run of rough relaxations has up to four, with the time of all and the steps of the longest.", "run_times": ["rough r²SCAN relaxations of a search, in our DFT code, 141 runs (150 atoms): 45 to 3,161 s each on 4 vCPUs (AMD EPYC, Intel Xeon).", "relaxations with a learned potential, and not DFT, 4 runs (150 atoms): 4 to 9 s each on one shared H100.", "r²SCAN relaxation and single point, in our DFT code, 7 runs (150 atoms): 120 to 314 s each on 8 vCPUs (AMD EPYC, Intel Xeon).", "single points in HSE06, DD-PBE0, HISS, with the search for lower states, in our DFT code, 3 runs (150 atoms): 41 to 74 s each on one H100.", "HSE06 relaxation and single point, in our DFT code, 3 runs (150 atoms): 20 to 26 s each on one H100.", "r²SCAN force constants by finite differences, in our DFT code, 3 runs (150 atoms): 399 to 496 s each on 8 vCPUs (Intel Xeon).", "the molecule Cl₂ in each method, with its modes, in our DFT code (2 atoms): 140 s on 8 vCPUs (AMD EPYC).", "the molecule O₂ in each method, in our DFT code (2 atoms): 44 s on one H200.", "rough r²SCAN relaxations of a search, in our DFT code (150 atoms): 7 s on one H200.", "single points in r²SCAN, HSE06, DD-PBE0, HISS, with the search for lower states, in our DFT code (150 atoms): 106 s on one H100.", "single points in HSE06, with the search for lower states, in our DFT code (150 atoms): 33 s on one H100.", "r²SCAN relaxation and single point, in our DFT code (150 atoms): 10 s on one H200."]}